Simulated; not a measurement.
{"formula": "Li2Ni(PO4)F", "space_group": "Pnma", "property": "refractive index and optical absorption", "method": {"name": "r²SCAN+U by independent particles, moved to HSE06's gap, without excitons, local fields, phonons or spin–orbit coupling", "program": "dft", "known_error": "We have no test on magnets, and in our tests on 54 other crystals with direct gaps over 1.2 eV, it missed the refractive index measured below the gap by 3% on average."}, "notes": ["In a magnet one shift for all transitions is crude, and those within an ion's own shell, which colour many such crystals, are missing.", "The onsets share the error of HSE06's gap. In our tests on 44 magnetic insulators of 3d metals, HSE06 missed the measured gap, mostly an edge of absorption, by 0.7 eV on average, and was usually too wide.", "Coordinates of k are in the reciprocal axes of the conventional cell.", "The remaining notes are on the crystal's structure and ground state.", "In our tests on oxides of divalent Mn or Ni, the gap in r²SCAN with a U was mostly too narrow, by up to 1.8 eV.", "r²SCAN+U can choose the wrong magnetic order, or give one to a crystal that really has none."], "caution": "The crystal's structure or ground state is in some doubt; see the notes after the results.", "structure": {"cell": {"a": 10.437, "b": 6.281, "c": 10.816}, "sites": [["Li", "4c", 0.0266, 0.25, 0.2273], ["Li", "4c", 0.2717, 0.25, 0.9185], ["Li", "8d", 0.2384, 0.0051, 0.1675], ["Ni", "4a", 0, 0, 0], ["Ni", "4b", 0, 0, 0.5], ["P", "4c", 0.0219, 0.25, 0.7561], ["P", "4c", 0.2435, 0.25, 0.4216], ["O", "4c", 0.1693, 0.25, 0.7573], ["O", "4c", 0.2159, 0.25, 0.2829], ["O", "4c", 0.3898, 0.25, 0.4441], ["O", "4c", 0.4723, 0.25, 0.8791], ["O", "8d", 0.0357, 0.5523, 0.1804], ["O", "8d", 0.1902, 0.0491, 0.4862], ["F", "4c", 0.128, 0.25, 0.0252], ["F", "4c", 0.4521, 0.25, 0.1173]], "relaxed_in": "r²SCAN+U (U = 2.4 eV on Ni)", "starting_structure": "a calculated one from the Materials Project"}, "values": {"refractive_index_at_long_wavelengths": 1.63, "electronic_permittivity": 2.65, "refractive_index_at_589_nm": 1.64, "birefringence_at_long_wavelengths": 0.002, "birefringence_at_589_nm": 0.003, "abbe_number": 67, "onset_of_direct_absorption_at_1_per_μm_eV": 5.5, "onset_above_band_gap_eV": 0.1, "onset_of_direct_absorption_at_10_per_μm_eV": 6.02, "direct_absorption_at_589_nm_per_μm": 0, "efficiency_of_an_ideal_solar_cell_0.5_μm_thick_by_direct_absorption_percent": 0.0}, "ground_state": {"method": "r²SCAN+U", "program": "dft", "energy_above_hull_meV_per_atom": 0, "magnetic_order": "ferrimagnetic"}, "notes_on_the_results": {"notes": ["Every transition is moved up by 1.29 eV, which makes the least direct gap 5.47 eV, as in HSE06. The band gap in HSE06 is 5.40 eV, and without a phonon or the flip of a spin nothing is absorbed between the two.", "The transition across r²SCAN+U's least direct gap, at the zone-boundary point k = (0.5, 0, 0.5), is weak: its Kane energy 2|p|²/m is 0.11 eV, as a mean over polarisations (0.00 along a, 0.34 along b and 0.00 along c). Several states lie at each end, and the Kane energy is summed over those at one end. The first transition at that point whose mean Kane energy is 1 eV or more lies 2.58 eV higher.", "Some polarisation reaches 1 per μm at 5.47 eV, and at 5.65 eV all of them do, a spread of 0.18 eV. By axis, it is first reached at 5.65 eV along a, 5.47 eV along b and 5.64 eV along c. In between, the strongest absorption falls back to 1.2 per μm, at 5.65 eV.", "Up to 12 eV, the mean ε₂, smoothed by 0.1 eV, has peaks of 0.54 at 6.1 eV, 0.58 at 6.8 eV and 0.75 at 8.0 eV.", "The remaining notes are on the crystal's structure and ground state.", "Learned potentials relaxed some other structures of this formula and put them higher, and DFT didn't calculate them, so one may still be lower.", "Its opposed Ni moments are equal, as in an antiferromagnet, and it counts as ferrimagnetic only because no symmetry relates their sites."]}, "run_times": {"this_property": ["HSE06 single point with band energies (72 atoms, 12 k-points, bands at 6 k-points, spin-polarised): 99 s on 32 vCPUs (AMD EPYC).", "r²SCAN+U single point with independent-particle optics (72 atoms, 54 k-points, 453 bands, k·p interpolation between the k-points, spin-polarised): 4.1 min on 16 vCPUs (AMD EPYC).", "r²SCAN+U single point with independent-particle optics (72 atoms, 54 k-points, 1 k-point for the optics, 148 empty bands, spin-polarised): 2.7 min on 16 vCPUs (AMD EPYC).", "Together these used 2.7 vCPU-hours."]}}